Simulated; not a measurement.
{"formula": "Sc4Pt2Sn", "space_group": "P6_3/mmc", "property": "electric field gradients and quadrupole couplings", "method": {"name": "r²SCAN", "program": "dft", "known_error": "These runs use's own PAW data, which differ from the ground state's."}, "notes": ["The gradients are for atoms at rest. Vzz is the tensor's principal value of largest size. A coupling is the size of eQVzz/h, for the isotope's tabulated quadrupole moment Q (Stone, IAEA, INDC(NDS)-0833, 2021). A site's number counts its element's sites in the structure's order.", "Spin–orbit coupling is left out, which can move the gradients at and beside Pt and Sn. In our tests it moved some heavy elements' by next to nothing, and Bi's in Bi₂Se₃ by over half.", "We haven't compared a gradient at Pt with measurement, so the known error doesn't cover it."], "caution": "Some of these results are doubtful; see the notes after them.", "structure": {"cell": {"a": 4.763, "c": 14.428}, "sites": [["Sc", "2a", 0, 0, 0], ["Sc", "2c", "1/3", "2/3", 0.25], ["Sc", "4f", "1/3", "2/3", 0.6269], ["Pt", "4f", "1/3", "2/3", 0.0582], ["Sn", "2b", 0, 0, 0.25]], "relaxed_in": "r²SCAN", "starting_structure": "a calculated one from the Alexandria database"}, "values": {"sites": {"Sc1": {"Vzz_1e21_V_per_m2": 6.07, "asymmetry": 0.0, "isotope": "45Sc", "quadrupole_coupling_size_MHz": 32.3, "highest_NQR_line_MHz": 6.92}, "Sc2": {"Vzz_1e21_V_per_m2": -2.89, "asymmetry": 0.0, "isotope": "45Sc", "quadrupole_coupling_size_MHz": 15.4, "highest_NQR_line_MHz": 3.29}, "Sc3": {"Vzz_1e21_V_per_m2": -1.25, "asymmetry": 0.0, "isotope": "45Sc", "quadrupole_coupling_size_MHz": 6.68, "highest_NQR_line_MHz": 1.43}, "Pt": {"Vzz_1e21_V_per_m2": 12.5, "asymmetry": 0.0, "Vzz_axis": "along c (towards a neighbouring Sc)"}, "Sn": {"Vzz_1e21_V_per_m2": 20.9, "asymmetry": 0.0}}}, "ground_state": {"method": "r²SCAN", "program": "dft", "energy_above_hull_meV_per_atom": 83, "magnetic_order": "none"}, "notes_on_the_results": {"notes": ["By Löwdin's projections in the DFT code, Pt's d orbitals hold 9.00 electrons, and dxy + dx²−y² − (dxz + dyz)/2 − dz² is +0.02, with z along the axis of Vzz. These counts move charge from anions to cations, so they compare only between sites with like neighbours, and to about 0.03 electron. A positive imbalance makes Vzz more positive, but uneven p orbitals, which aren't counted, often outweigh it.", "The gradient at Pt is what is left of large parts that cancel.", "At Sc1, Sc2, Sc3 and Sn, a coarser mesh of k-points may change the gradient by up to a quarter, or by 0.04 × 10²¹ V/m² where it is small."]}, "run_times": {"this_property": ["r²SCAN single point with electric field gradients (14 atoms, 980 k-points): 87 s on 4 vCPUs (Intel Xeon).", "r²SCAN single point with electric field gradients on a coarser k-mesh as a check (14 atoms, 484 k-points): 79 s on 4 vCPUs (Intel Xeon).", "r²SCAN single point (14 atoms, 484 k-points): 1.8 min on 4 vCPUs (Intel Xeon).", "Together these used 18 vCPU-minutes."]}}